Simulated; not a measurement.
{"series": "Responses to fields and strains: Hf0.5Zr0.5O2 with n Se on anion sites, in a cell of 32 formula units, stress-free", "what_changes": "the number n", "about": "These values are gathered from the members' own records, and the series may have further members that aren't given here. A pair of members is compared in the methods that have both. The methods disagree on it if two put it in opposite orders, each by more than any stated margin, and it's otherwise too close to tell if one is within that margin. Signs are counted likewise. A percentage is null where the mean size is within the margin. Agreement between methods doesn't show that they're right.", "quantities": [{"quantity": "the polar phase's mean static permittivity", "methods_and_checks": ["DFT, for one domain at 0 K, from structures that the learned potential PET-MAD proposed. Each functional has its own relaxations. Against measurements, the static permittivity of stress-free cells in r²SCAN+rVV10 had errors of −31 to +145% (8 values) in HfO2 and its alloys and −11 to +27% (6 values) in ZrO2 and its alloys."], "members": [{"member": "n = 0 (Hf16Zr16O64)", "r²SCAN+rVV10": 22.9, "r²SCAN": 23.6, "PBEsol": 24.2, "LDA": 22.7, "HSE06": 22.7}, {"member": "n = 1 (Hf16Zr16O63Se)", "r²SCAN+rVV10": 23.6, "r²SCAN": 24.4, "PBEsol": 24.9, "LDA": 23.3, "HSE06": 23.5}, {"member": "n = 2 (Hf16Zr16O62Se2)", "r²SCAN+rVV10": 25.2, "r²SCAN": 26.1, "PBEsol": 26.7, "LDA": 25.0, "HSE06": 25.1}, {"member": "n = 4 (Hf16Zr16O60Se4)", "r²SCAN+rVV10": 27.7, "r²SCAN": 28.2, "PBEsol": 28.7, "LDA": 26.6, "HSE06": 26.7}], "agreement": {"margin": 0.3, "all methods": {"on_each_member's_sign": {"agree": 4, "disagree": 0}, "on_each_pair's_order": {"agree": 6, "disagree": 0}}, "r²SCAN against r²SCAN+rVV10": {"on_each_member's_sign": {"agree": 4, "disagree": 0}, "on_each_pair's_order": {"agree": 6, "disagree": 0}, "mean_difference": 0.725, "mean_absolute_difference_as_percent_of_the_mean_size": 2.9, "mean_absolute_difference_in_changes_between_members_as_percent_of_their_mean_size": 8.1}, "PBEsol against r²SCAN+rVV10": {"on_each_member's_sign": {"agree": 4, "disagree": 0}, "on_each_pair's_order": {"agree": 6, "disagree": 0}, "mean_difference": 1.27, "mean_absolute_difference_as_percent_of_the_mean_size": 5.1, "mean_absolute_difference_in_changes_between_members_as_percent_of_their_mean_size": 9.4}, "LDA against r²SCAN+rVV10": {"on_each_member's_sign": {"agree": 4, "disagree": 0}, "on_each_pair's_order": {"agree": 6, "disagree": 0}, "mean_difference": -0.45, "mean_absolute_difference_as_percent_of_the_mean_size": 1.8, "mean_absolute_difference_in_changes_between_members_as_percent_of_their_mean_size": 17.5}, "HSE06 against r²SCAN+rVV10": {"on_each_member's_sign": {"agree": 4, "disagree": 0}, "on_each_pair's_order": {"agree": 6, "disagree": 0}, "mean_difference": -0.35, "mean_absolute_difference_as_percent_of_the_mean_size": 1.4, "mean_absolute_difference_in_changes_between_members_as_percent_of_their_mean_size": 17.5}}}, {"quantity": "the polar phase's e33, in C/m²", "methods_and_checks": ["DFT, for one domain at 0 K, from structures that the learned potential PET-MAD proposed. Each functional has its own relaxations. Signs are for an axis along the polarisation, as counted from the fluorite structure. This quantity wasn't checked against measurements in HfO2 or ZrO2."], "members": [{"member": "n = 0 (Hf16Zr16O64)", "r²SCAN+rVV10": -1.52, "r²SCAN": -1.37, "PBEsol": -1.44, "LDA": -1.61, "HSE06": -1.35}, {"member": "n = 1 (Hf16Zr16O63Se)", "r²SCAN+rVV10": -1.42, "r²SCAN": -1.31, "PBEsol": -1.33, "LDA": -1.49, "HSE06": -1.32}, {"member": "n = 2 (Hf16Zr16O62Se2)", "r²SCAN+rVV10": -1.67, "r²SCAN": -1.52, "PBEsol": -1.62, "LDA": -1.83, "HSE06": -1.48}, {"member": "n = 4 (Hf16Zr16O60Se4)", "r²SCAN+rVV10": -1.2, "r²SCAN": -1.0, "PBEsol": -0.9, "LDA": -1.29, "HSE06": -1.06}], "agreement": {"margin": 0.015, "all methods": {"on_each_member's_sign": {"agree": 4, "disagree": 0}, "on_each_pair's_order": {"agree": 6, "disagree": 0}}, "r²SCAN against r²SCAN+rVV10": {"on_each_member's_sign": {"agree": 4, "disagree": 0}, "on_each_pair's_order": {"agree": 6, "disagree": 0}, "mean_difference": 0.152, "mean_absolute_difference_as_percent_of_the_mean_size": 10.5, "mean_absolute_difference_in_changes_between_members_as_percent_of_their_mean_size": 17.9}, "PBEsol against r²SCAN+rVV10": {"on_each_member's_sign": {"agree": 4, "disagree": 0}, "on_each_pair's_order": {"agree": 6, "disagree": 0}, "mean_difference": 0.13, "mean_absolute_difference_as_percent_of_the_mean_size": 9.0, "mean_absolute_difference_in_changes_between_members_as_percent_of_their_mean_size": 50.3}, "LDA against r²SCAN+rVV10": {"on_each_member's_sign": {"agree": 4, "disagree": 0}, "on_each_pair's_order": {"agree": 6, "disagree": 0}, "mean_difference": -0.103, "mean_absolute_difference_as_percent_of_the_mean_size": 7.1, "mean_absolute_difference_in_changes_between_members_as_percent_of_their_mean_size": 17.9}, "HSE06 against r²SCAN+rVV10": {"on_each_member's_sign": {"agree": 4, "disagree": 0}, "on_each_pair's_order": {"agree": 6, "disagree": 0}, "mean_difference": 0.15, "mean_absolute_difference_as_percent_of_the_mean_size": 10.3, "mean_absolute_difference_in_changes_between_members_as_percent_of_their_mean_size": 19.9}}}, {"quantity": "the polar phase's d33 with its plane clamped, in pm/V", "methods_and_checks": ["DFT, for one domain at 0 K, from structures that the learned potential PET-MAD proposed. Each functional has its own relaxations. Signs are for an axis along the polarisation, as counted from the fluorite structure. This quantity wasn't checked against measurements in HfO2 or ZrO2."], "members": [{"member": "n = 0 (Hf16Zr16O64)", "r²SCAN+rVV10": -3.88, "r²SCAN": -3.48, "PBEsol": -3.82, "LDA": -4.16, "HSE06": -3.32}, {"member": "n = 1 (Hf16Zr16O63Se)", "r²SCAN+rVV10": -3.76, "r²SCAN": -3.44, "PBEsol": -3.67, "LDA": -3.96, "HSE06": -3.4}, {"member": "n = 2 (Hf16Zr16O62Se2)", "r²SCAN+rVV10": -5.07, "r²SCAN": -4.64, "PBEsol": -5.3, "LDA": -5.71, "HSE06": -4.33}, {"member": "n = 4 (Hf16Zr16O60Se4)", "r²SCAN+rVV10": -3.36, "r²SCAN": -2.65, "PBEsol": -2.55, "LDA": -3.86, "HSE06": -2.94}], "agreement": {"margin": 0.05, "all methods": {"on_each_member's_sign": {"agree": 4, "disagree": 0}, "on_each_pair's_order": {"agree": 5, "disagree": 1}}, "r²SCAN against r²SCAN+rVV10": {"on_each_member's_sign": {"agree": 4, "disagree": 0}, "on_each_pair's_order": {"agree": 5, "disagree": 0, "too_close_to_tell": 1}, "mean_difference": 0.465, "mean_absolute_difference_as_percent_of_the_mean_size": 11.6, "mean_absolute_difference_in_changes_between_members_as_percent_of_their_mean_size": 22.9}, "PBEsol against r²SCAN+rVV10": {"on_each_member's_sign": {"agree": 4, "disagree": 0}, "on_each_pair's_order": {"agree": 6, "disagree": 0}, "mean_difference": 0.183, "mean_absolute_difference_as_percent_of_the_mean_size": 7.4, "mean_absolute_difference_in_changes_between_members_as_percent_of_their_mean_size": 60.0}, "LDA against r²SCAN+rVV10": {"on_each_member's_sign": {"agree": 4, "disagree": 0}, "on_each_pair's_order": {"agree": 6, "disagree": 0}, "mean_difference": -0.405, "mean_absolute_difference_as_percent_of_the_mean_size": 10.1, "mean_absolute_difference_in_changes_between_members_as_percent_of_their_mean_size": 29.3}, "HSE06 against r²SCAN+rVV10": {"on_each_member's_sign": {"agree": 4, "disagree": 0}, "on_each_pair's_order": {"agree": 5, "disagree": 1}, "mean_difference": 0.52, "mean_absolute_difference_as_percent_of_the_mean_size": 12.9, "mean_absolute_difference_in_changes_between_members_as_percent_of_their_mean_size": 24.4}}}, {"quantity": "the tetragonal phase's mean static permittivity", "methods_and_checks": ["DFT, for one domain at 0 K, from structures that the learned potential PET-MAD proposed. Each functional has its own relaxations. Against measurements, the static permittivity of stress-free cells in r²SCAN+rVV10 had errors of −31 to +145% (8 values) in HfO2 and its alloys and −11 to +27% (6 values) in ZrO2 and its alloys."], "members": [{"member": "n = 0 (Hf16Zr16O64)", "r²SCAN+rVV10": 60.2, "r²SCAN": 77.3, "PBEsol": 63.4, "LDA": 46.2, "HSE06": 62.9}, {"member": "n = 1 (Hf16Zr16O63Se)", "note": "In every method the tetragonal cell has distorted with the cell's own period, and only 56 to 69% of the Hf and Zr that could have eight bonds keep them. That can halve its permittivity.", "r²SCAN+rVV10": 63.7, "PBEsol": 56.4, "LDA": 43.6}, {"member": "n = 2 (Hf16Zr16O62Se2)", "note": "In every method the tetragonal cell has distorted with the cell's own period, and only 19 to 47% of the Hf and Zr that could have eight bonds keep them. That can halve its permittivity.", "r²SCAN+rVV10": 31.3, "r²SCAN": 41.8, "PBEsol": 47.9, "LDA": 31.3, "HSE06": 29.2}, {"member": "n = 4 (Hf16Zr16O60Se4)", "note": "In every method the tetragonal cell has distorted with the cell's own period, and only 19 to 41% of the Hf and Zr that could have eight bonds keep them. That can halve its permittivity. The tetragonal phase's ions don't respond linearly to fields of ±1 MV/cm in r²SCAN+rVV10, so its linear values may hold only for much smaller ones.", "r²SCAN+rVV10": 42.4, "r²SCAN": 46.3, "PBEsol": 43.0, "LDA": 44.4}], "agreement": {"margin": 0.5, "all methods": {"on_each_member's_sign": {"agree": 4, "disagree": 0}, "on_each_pair's_order": {"agree": 3, "disagree": 3}}, "PBEsol against r²SCAN+rVV10": {"on_each_member's_sign": {"agree": 4, "disagree": 0}, "on_each_pair's_order": {"agree": 4, "disagree": 2}, "mean_difference": 3.27, "mean_absolute_difference_as_percent_of_the_mean_size": 14.0, "mean_absolute_difference_in_changes_between_members_as_percent_of_their_mean_size": 64.6}, "LDA against r²SCAN+rVV10": {"on_each_member's_sign": {"agree": 4, "disagree": 0}, "on_each_pair's_order": {"agree": 4, "disagree": 2}, "mean_difference": -8.03, "mean_absolute_difference_as_percent_of_the_mean_size": 18.3, "mean_absolute_difference_in_changes_between_members_as_percent_of_their_mean_size": 69.8}, "r²SCAN against r²SCAN+rVV10": {"on_each_member's_sign": {"agree": 3, "disagree": 0}, "on_each_pair's_order": {"agree": 3, "disagree": 0}, "mean_difference": 10.5, "mean_absolute_difference_as_percent_of_the_mean_size": 23.5, "mean_absolute_difference_in_changes_between_members_as_percent_of_their_mean_size": 45.7}, "HSE06 against r²SCAN+rVV10": {"on_each_member's_sign": {"agree": 2, "disagree": 0}, "on_each_pair's_order": {"agree": 1, "disagree": 0}, "mean_difference": 0.3, "mean_absolute_difference_as_percent_of_the_mean_size": 5.2, "mean_absolute_difference_in_changes_between_members_as_percent_of_their_mean_size": 16.6}}}, {"quantity": "the monoclinic phase's mean static permittivity", "methods_and_checks": ["DFT, for one domain at 0 K, from structures that the learned potential PET-MAD proposed. Each functional has its own relaxations. Against measurements, the static permittivity of stress-free cells in r²SCAN+rVV10 had errors of −31 to +145% (8 values) in HfO2 and its alloys and −11 to +27% (6 values) in ZrO2 and its alloys."], "members": [{"member": "n = 0 (Hf16Zr16O64)", "r²SCAN+rVV10": 18.5, "r²SCAN": 18.8, "PBEsol": 19.4, "LDA": 18.5, "HSE06": 18.1}, {"member": "n = 1 (Hf16Zr16O63Se)", "r²SCAN+rVV10": 19.4, "r²SCAN": 19.9, "PBEsol": 20.4, "LDA": 19.3, "HSE06": 19.1}, {"member": "n = 2 (Hf16Zr16O62Se2)", "r²SCAN+rVV10": 20.2, "r²SCAN": 20.7, "PBEsol": 21.3, "LDA": 20.1, "HSE06": 19.8}, {"member": "n = 4 (Hf16Zr16O60Se4)", "r²SCAN+rVV10": 21.8, "r²SCAN": 22.6, "PBEsol": 23.0, "LDA": 21.7, "HSE06": 21.7}], "agreement": {"margin": 0.2, "all methods": {"on_each_member's_sign": {"agree": 4, "disagree": 0}, "on_each_pair's_order": {"agree": 6, "disagree": 0}}, "r²SCAN against r²SCAN+rVV10": {"on_each_member's_sign": {"agree": 4, "disagree": 0}, "on_each_pair's_order": {"agree": 6, "disagree": 0}, "mean_difference": 0.525, "mean_absolute_difference_as_percent_of_the_mean_size": 2.6, "mean_absolute_difference_in_changes_between_members_as_percent_of_their_mean_size": 14.0}, "PBEsol against r²SCAN+rVV10": {"on_each_member's_sign": {"agree": 4, "disagree": 0}, "on_each_pair's_order": {"agree": 6, "disagree": 0}, "mean_difference": 1.05, "mean_absolute_difference_as_percent_of_the_mean_size": 5.3, "mean_absolute_difference_in_changes_between_members_as_percent_of_their_mean_size": 9.3}, "LDA against r²SCAN+rVV10": {"on_each_member's_sign": {"agree": 4, "disagree": 0}, "on_each_pair's_order": {"agree": 6, "disagree": 0}, "mean_difference": -0.075, "mean_absolute_difference_as_percent_of_the_mean_size": 0.4, "mean_absolute_difference_in_changes_between_members_as_percent_of_their_mean_size": 2.8}, "HSE06 against r²SCAN+rVV10": {"on_each_member's_sign": {"agree": 4, "disagree": 0}, "on_each_pair's_order": {"agree": 6, "disagree": 0}, "mean_difference": -0.3, "mean_absolute_difference_as_percent_of_the_mean_size": 1.5, "mean_absolute_difference_in_changes_between_members_as_percent_of_their_mean_size": 9.3}}}]}